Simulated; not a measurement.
{"formula": "Ba3CuTi2O8", "space_group": "C2/m", "property": "refractive index and optical absorption", "method": {"name": "r²SCAN by independent particles, moved to HSE06's gap, without excitons, local fields, phonons or spin–orbit coupling", "program": "dft", "known_error": "We have no test on magnets, and in our tests on 54 other crystals with direct gaps over 1.2 eV, it missed the refractive index measured below the gap by 3% on average."}, "notes": ["The onsets share the error of HSE06's gap. In our tests on nine magnetic oxides of copper, HSE06's gap was always wider than the measured one, by 1.4 eV on average.", "Coordinates of k are in the reciprocal axes of the conventional cell.", "The remaining notes are on the crystal's structure and ground state.", "r²SCAN can choose the wrong magnetic order, or give one to a crystal that really has none."], "caution": "Some of these results are doubtful; see the notes after them.", "structure": {"cell": {"a": 9.805, "b": 5.928, "c": 7.457, "beta": 92.57}, "sites": [["Ba", "2a", 0, 0, 0], ["Ba", "4i", 0.3351, 0, 0.3501], ["Cu", "2c", 0, 0, 0.5], ["Ti", "4i", 0.3267, 0, 0.7798], ["O", "4i", 0.1576, 0, 0.6624], ["O", "4i", 0.3166, 0, 0.0167], ["O", "8j", 0.086, 0.2561, 0.309]], "relaxed_in": "r²SCAN", "starting_structure": "a calculated one from the Alexandria database"}, "values": {"refractive_index_at_long_wavelengths": 1.88, "electronic_permittivity": 3.55, "refractive_index_at_589_nm": 1.91, "refractive_index_at_589_nm_by_polarisation": {"nearly perpendicular to the bc plane": 1.88, "at 3° from b": 1.89, "along c": 1.96}, "birefringence_at_long_wavelengths": 0.074, "birefringence_at_589_nm": 0.077, "abbe_number": 48, "onset_of_direct_absorption_at_1_per_μm_eV": 4.65, "onset_above_band_gap_eV": 0.76, "onset_of_direct_absorption_at_10_per_μm_eV": 6.98, "direct_absorption_at_589_nm_per_μm": 0, "efficiency_of_an_ideal_solar_cell_0.5_μm_thick_by_direct_absorption_percent": 0.0}, "ground_state": {"method": "r²SCAN", "program": "dft", "energy_above_hull_meV_per_atom": 76, "magnetic_order": "ferromagnetic", "kind_of_order_is_decided_in_this_method": false}, "notes_on_the_results": {"notes": ["Every transition is moved up by 2.63 eV, which makes the least direct gap 3.94 eV, as in HSE06. The band gap in HSE06 is 3.89 eV, and without phonons nothing is absorbed between the two.", "The transition across r²SCAN's least direct gap, at the zone-boundary point k = (0, 0, 0.5), is forbidden or nearly so: its Kane energy 2|p|²/m is under 0.01 eV. No transition at that point up to 3.0 eV higher has a mean Kane energy of 1 eV.", "Direct absorption that is under 1 per μm, but can still matter in a thick piece, begins at the least direct gap of 3.94 eV.", "Some polarisation reaches 1 per μm at 4.60 eV, and at 4.77 eV all of them do, a spread of 0.17 eV. The first polarisation lies along b and the last at 26° from c, 90° apart. In between, the strongest absorption falls back to 1.7 per μm, at 4.72 eV.", "Up to 11 eV, the mean ε₂, smoothed by 0.1 eV, has peaks of 0.39 at 5.3 eV, 1.1 at 7.1 eV, 5.9 at 9.1 eV and 5.8 at 10.6 eV.", "The shift exceeds the gap that it corrects, so the strength of the absorption near the edge is uncertain. Where that absorption is strong, the index is uncertain too, even at long wavelengths. In a magnet one shift for all transitions is crude, and those within an ion's own shell, which colour many such crystals, are missing.", "The remaining notes are on the crystal's structure and ground state.", "The crystal's relaxation began in space group P-3m1 with 14 atoms in the primitive cell, and didn't keep that symmetry.", "The magnetic order is undecided, since the lowest states are too close to rank with confidence.", "Without a U, the gap in r²SCAN of a compound with moments on an open d shell can be several times too narrow."]}, "run_times": {"this_property": ["HSE06 single point with band energies (14 atoms, 36 k-points, bands at 6 k-points, spin-polarised): 39 s on 16 vCPUs (AMD EPYC).", "r²SCAN single point with independent-particle optics (14 atoms, 180 k-points, 132 bands, k·p interpolation between the k-points, spin-polarised): 56 s on 16 vCPUs (AMD EPYC).", "r²SCAN single point with independent-particle optics (14 atoms, 180 k-points, 1 k-point for the optics, 44 empty bands, spin-polarised): 35 s on 16 vCPUs (AMD EPYC).", "Together these used 35 vCPU-minutes."]}}